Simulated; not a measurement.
{"formula": "SrPuIrO6", "space_group": "P-31c", "property": "orbital make-up of the electronic states", "method": {"name": "r²SCAN+U (U = 1 eV on Pu), with Löwdin's projections of the states", "program": "dft", "known_error": "We haven't tested it with a U on an f shell, and without a U another choice of orbitals often changes a share by 10 to 60% of itself, and typically moves a centre by 0.1 eV, or by 0.3 for an early metal's d and 0.7 for a metal's p."}, "notes": ["The DFT code projects the states on free atoms' orbitals, made orthogonal by Löwdin's method, and our own script averages over energy, so counts and shares are approximate.", "A shell's centre is the mean energy of the middle 80% of its filled states, over all its element's atoms, and its marks are the means around their 10% and 90% points. Its count includes its share of the bonds, so a formally empty shell has one too.", "What a shell has below the lowest energy that is counted, as in the 2s bands of N, O and F, is left out, so its count can be short.", "Energies are from the valence-band top, and states are counted down to −12 eV. A shell may have gaps between its marks, so its centre is a mean and needn't be a level. Weight in a distant band can pull a mark far out, and the centre too.", "The U lowers the filled states of the shell that it acts on and raises the empty ones, so these figures depend on its size.", "In reality the 5f states of Pu are much changed by spin–orbit coupling and by correlation, which are left out, so their figures are only a rough guide.", "The shares of the highest filled and the lowest empty state are means over any states that are degenerate with them. Those within 0.3 eV can differ, since a flatter band nearby can outweigh that state.", "The rest of the states lies in shells that aren't named, such as most elements' outer s, or in no orbital, as between the atoms. Most metals' empty p shells aren't projected on, so their neighbours' counts and shares take in part of that weight.", "The empty d shell of Sr is projected on for the shares, and not for the counts.", "The d shells of Sr and Pu are wide enough to take in part of the neighbours' states, so their weight in the filled states can be too high.", "These states are calculated without spin–orbit coupling, which would split Ir 5d, and could mix or swap the make-up of the band edges.", "The remaining notes are on the crystal's structure and ground state.", "The ground state's band edges weren't searched for again with spin–orbit coupling, so its gap with that may be too wide. The ground state's two gaps alone don't show whether spin–orbit coupling has inverted the bands.", "With spin–orbit coupling a gap in r²SCAN+U is usually too narrow, unless the bands are inverted, so it needn't be nearer the real one than the gap without.", "The magnetic orders were compared without spin–orbit coupling, which is strong on Ir, and can change which is lowest.", "r²SCAN+U can choose the wrong magnetic order, or give one to a crystal that really has none."], "caution": "The crystal's structure or ground state is in some doubt; see the notes after the results.", "structure": {"cell": {"a": 5.433, "c": 10.694}, "sites": [["Sr", "2b", 0, 0, 0], ["Pu", "2c", "1/3", "2/3", 0.25], ["Ir", "2d", "2/3", "1/3", 0.25], ["O", "12i", 0.026, 0.3765, 0.6469]], "relaxed_in": "r²SCAN+U (U = 1 eV on Pu)", "starting_structure": "a calculated one from the Alexandria database"}, "values": {"filled_shells": {"Pu 6d": {"electrons_per_atom": 1.4, "centre_eV": -4.37, "lower_mark_eV": -6.4, "upper_mark_eV": -1.9}, "Pu 5f": {"electrons_per_atom": 4.7, "centre_eV": -2.14, "lower_mark_eV": -4.0, "upper_mark_eV": -0.8}, "Ir 5d": {"electrons_per_atom": 6.3, "centre_eV": -4.56, "lower_mark_eV": -6.6, "upper_mark_eV": -0.4}, "O 2p": {"electrons_per_atom": 4.8, "centre_eV": -3.42, "lower_mark_eV": -6.1, "upper_mark_eV": -1.3}}, "shares_within_0.3_eV_of_the_valence_band_top_percent": {"Ir 5d": 41, "O 2p": 39, "Pu 5f": 15, "Pu 6d": 2, "Sr 4d": 2, "the rest": 2}, "shares_within_0.3_eV_of_the_conduction_band_bottom_percent": {"Ir 5d": 50, "O 2p": 38, "Pu 5f": 6, "Sr 4d": 2, "Pu 6d": 2, "the rest": 2}, "shares_of_the_highest_filled_state_percent": {"Ir 5d": 42, "O 2p": 41, "Pu 5f": 13, "Pu 6d": 2, "Sr 4d": 1, "the rest": 2}, "shares_of_the_lowest_empty_state_percent": {"Ir 5d": 51, "O 2p": 34, "Pu 5f": 8, "Pu 6d": 2, "Sr 4d": 1, "the rest": 3}}, "ground_state": {"method": "r²SCAN+U", "program": "dft", "energy_above_hull_meV_per_atom": 83, "magnetic_order": "antiferromagnetic"}, "notes_on_the_results": {"notes": ["The remaining notes are on the crystal's structure and ground state.", "The ground state's moments on plutonium are the spins alone, without the orbital moments that spin–orbit coupling brings. The real moments on plutonium, and their order, may be quite different, or they may vanish.", "In its magnetic order, a distortion strains the crystal by up to 0.7% and shifts atoms by up to 0.04 Å, which is averaged out in the structure that is given.", "The electrons with a U may settle in several states, and this is the lowest that a search found in this cell.", "The crystal has moments on Ir, which has no U, and in our tests on such compounds the gap in r²SCAN+U was typically a third of HSE06's."]}, "run_times": {"this_property": ["r²SCAN+U single point with density of states, 2 runs (36 atoms, 54 k-points, 360-point k-mesh for the density of states, spin-polarised): 5.0 to 5.8 min each on 16 vCPUs (Intel Xeon).", "Of these, the runs added for the analysis of the shells (methods run: r²SCAN+U) used 80 vCPU-minutes.", "Of these, the runs added for the analysis of the band edges (methods run: r²SCAN+U) used 93 vCPU-minutes.", "A calculation may also rest on runs that weren't added for it."]}}